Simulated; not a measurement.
{"formula": "RhPt6Zn", "space_group": "P4/mmm", "property": "Bader charges", "method": {"name": "r²SCAN, with Bader's analysis of the density", "program": "our DFT code", "known_error": "In our tests on over 100 crystals, our DFT code's and VASP's mean charges of an element differed by 0.01 e in the median, and by about 0.3 e at most, in perchlorates, where our DFT code's match a calculation with all the electrons."}, "notes": ["A Bader charge is not an oxidation state: in a salt it's usually smaller, and in an alloy it also counts how the atoms share the space.", "Our own script averages the atoms' charges, and gives any maximum of the density on a bond between two like atoms of a non-metal or metalloid to those atoms.", "Electrons between the atoms, as in an electride, count as an atom's unless the density has a maximum there.", "The values leave out spin–orbit coupling.", "The remaining notes are on the crystal's structure and ground state.", "The magnetic orders were compared without spin–orbit coupling, which is strong on Rh, and can change which is lowest.", "r²SCAN can give a metal moments that are too large, or that the real one lacks, and can choose the wrong order."], "structure": {"cell": {"a": 5.525, "c": 3.904}, "sites": [["Rh", "1a", 0, 0, 0], ["Pt", "2f", 0, 0.5, 0], ["Pt", "4k", 0.2505, 0.2505, 0.5], ["Zn", "1c", 0.5, 0.5, 0]], "relaxed_in": "r²SCAN", "starting_structure": "a calculated one from the Alexandria database"}, "values": {"mean_charges_e": {"Rh": 0.32, "Pt": -0.19, "Zn": 0.8}, "mean_basin_volumes_Å3": {"Rh": 13.3, "Pt": 16.0, "Zn": 9.8}}, "ground_state": {"method": "r²SCAN", "program": "our DFT code", "energy_above_hull_meV_per_atom": 21, "magnetic_order": "ferromagnetic"}, "run_times": {"this_property": ["Our DFT code, r²SCAN single point with Bader charges (8 atoms, 784 k-points, spin-polarised): 1.7 min on 4 vCPUs (Intel Xeon)."]}}